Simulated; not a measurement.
{"formula": "Li2CoSnS4", "space_group": "Pc", "property": "surface energy and band edges", "of": {"face": "(0 0 1)", "terminations": ["LiCoS2, with LiSnS2 at 1.98 Å beneath it as cut", "LiSnS2, with LiCoS2 at 1.98 Å beneath it as cut"]}, "method": {"name": "r²SCAN on a slab, with HSE06 for the band edges that are marked so", "program": "dft"}, "notes": ["The cut breaks 4.7 Li–S (2.46 Å), 2.3 Co–S (2.29 Å) and 2.3 Sn–S (2.41 Å) bonds per nm², for the two new faces together.", "The slab's two sides differ, so its energy and stress are their means, and any pair of numbers is in the order of the terminations.", "The slab is bare and stoichiometric. A learned potential (PET-OMat) chose its cut and starting positions, from which r²SCAN relaxed it, with its middle held.", "The values leave out spin–orbit coupling.", "The remaining notes are on the crystal's structure and ground state.", "r²SCAN can choose the wrong magnetic order, or give one to a crystal that really has none."], "caution": "Some of these results are doubtful; see the notes after them.", "structure": {"cell": {"a": 6.365, "b": 6.707, "c": 10.184, "beta": 128.68}, "sites": [["Li", "2a", 0, 0.1628, 0], ["Li", "2a", 0.2536, 0.3359, 0.753], ["Co", "2a", 0.5018, 0.1725, 0.5041], ["Sn", "2a", 0.7454, 0.3282, 0.2501], ["S", "2a", 0.1354, 0.1752, 0.4995], ["S", "2a", 0.3767, 0.3169, 0.2607], ["S", "2a", 0.6195, 0.1504, 0.0041], ["S", "2a", 0.8565, 0.3306, 0.7406]], "relaxed_in": "r²SCAN", "starting_structure": "a measured one from the Crystallography Open Database", "slab": {"atoms": 64, "thickness_A": 31.8, "surface_cell": {"a": 6.37, "b": 6.71, "gamma": 90.0}}}, "values": {"mean_surface_energy_J_per_m2": null, "ionisation_energy_eV": null, "electron_affinity_eV": null}, "ground_state": {"method": "r²SCAN", "program": "dft", "energy_above_hull_meV_per_atom": 0, "magnetic_order": "antiferromagnetic"}, "notes_on_the_results": {"notes": ["The slab, or the cell that it's set against, may not have kept the crystal's state of spins and orbitals, since the slab has under a quarter of that cell's gap. So its figures are unreliable, and none is given as a value.", "The remaining notes are on the crystal's structure and ground state.", "Without a U, the gap in r²SCAN of a compound with moments on an open d shell can be several times too narrow."], "on_the_method": {"known_error": "None applies, since it gives no value."}}, "run_times": {"this_property": ["The learned potential PET-OMat, first guess at the structure, which DFT may not use (32 atoms): 12 s on 4 vCPUs (AMD EPYC).", "The learned potential PET-OMat, screening and relaxations of candidate slabs, 4 runs: from 85 s (at most 96 atoms, 1 face) to 6.2 min (at most 200 atoms, 6 faces) on 16 vCPUs, summing to 15 min.", "r²SCAN single point, 25 runs (spin-polarised): from 30 s (32 atoms, 20 k-points) to 27 min (64 atoms, 81 k-points, cell with vacuum) on 16 vCPUs, summing to 2.9 h.", "r²SCAN relaxation in a fixed cell, 10 runs (spin-polarised, cell with vacuum): from 2.0 min (32 atoms, 9 k-points, 6 steps) to 14 min (64 atoms, 36 k-points, 4 steps) on 16 vCPUs (Intel Xeon), summing to 61 min.", "r²SCAN single point with band energies, 4 runs (spin-polarised): from 21 s (32 atoms, 12 k-points, bands at 1 k-point) to 12 min (96 atoms, 10 k-points, bands at 11 k-points, cell with vacuum) on 16 vCPUs, summing to 32 min.", "HSE06 single point with band energies (32 atoms, 12 k-points, bands at 4 k-points, spin-polarised): 1.8 min on 32 vCPUs (Intel Xeon).", "HSE06 single point, 4 runs (spin-polarised, cell with vacuum): from 5.3 min (64 atoms, 2 k-points) to 15 min (64 atoms, 3 k-points) on 16 vCPUs (Intel Xeon), summing to 38 min.", "Together these used 87 vCPU-hours.", "These runs were for 5 cuts of its faces together."]}}